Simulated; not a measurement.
{"formula": "La3CrSe6", "space_group": "Pnnm", "property": "band gap", "method": {"name": "HSE06, without phonons or spin–orbit coupling", "program": "dft", "known_error": "In our tests on 44 magnetic insulators of 3d metals, HSE06 missed the measured gap, mostly an edge of absorption, by 0.7 eV on average, and was usually too wide."}, "notes": ["The least direct gap is taken within one spin.", "HSE06 can open a false gap in a magnetic chalcogenide, pnictide or intermetallic compound of V, Cr, Fe, Co or Ni that is really a metal, or make a real gap far too wide: in one of our tests three times the measured one.", "The remaining notes are on the crystal's structure and ground state.", "r²SCAN+rVV10 can choose the wrong magnetic order, or give one to a crystal that really has none."], "caution": "The crystal's structure or ground state is in some doubt; see the notes after the results.", "values": {"band_gap_eV": 0.64, "gap_type": "between opposite spins", "valence_top_at": "Γ", "conduction_bottom_at": "Γ", "least_direct_gap_eV": 0.78, "least_direct_gap_at": "Γ"}, "structure": {"cell": {"a": 14.417, "b": 17.069, "c": 4.114}, "sites": [["La", "4g", 0.2383, 0.0939, 0], ["La", "4g", 0.324, 0.851, 0], ["La", "4g", 0.4437, 0.283, 0], ["Cr", "2a", 0, 0, 0], ["Cr", "2c", 0, 0.5, 0], ["Se", "4g", 0.0971, 0.2431, 0], ["Se", "4g", 0.1269, 0.9013, 0], ["Se", "4g", 0.1752, 0.4797, 0], ["Se", "4g", 0.1907, 0.7092, 0], ["Se", "4g", 0.4231, 0.5725, 0], ["Se", "4g", 0.4739, 0.0955, 0]], "relaxed_in": "r²SCAN+rVV10", "starting_structure": "a guess, made by putting other elements into another crystal's structure, and relaxing or resizing it with learned potentials"}, "ground_state": {"method": "r²SCAN+rVV10", "program": "dft", "energy_above_hull_meV_per_atom": 14, "band_gap_eV": 0.39, "magnetic_order": "ferromagnetic", "kind_of_order_is_decided_in_this_method": false}, "notes_on_the_results": {"notes": ["The valence top is in the majority spin, and the conduction bottom in the other.", "The remaining notes are on the crystal's structure and ground state.", "The magnetic order is undecided, since the lowest states are too close to rank with confidence.", "The gap depends on the order: in r²SCAN+rVV10 and on the same k-points, another state, with opposed spins and no net moment, has a gap that is 0.09 eV wider."]}, "run_times": {"this_property": ["HSE06 single point with band energies, 2 runs (40 atoms, 4 k-points, bands at 4 k-points, spin-polarised): 2.2 to 2.3 min each on 32 vCPUs (AMD EPYC).", "PBEsol+U single point, 6 runs (40 atoms, 4 k-points, spin-polarised): 25 to 82 s each on 4 vCPUs, summing to 4.9 min.", "PBEsol+U search for the lowest filling of the orbitals (40 atoms, 4 k-points, spin-polarised, light settings): 9.5 min on 4 vCPUs (Intel Xeon).", "Together these used 3.4 vCPU-hours."]}}